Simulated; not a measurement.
{"formula": "BaPtP", "space_group": "P2_13", "property": "phonon-limited electrical resistivity", "method": {"name": "Harmonic phonons and their coupling to the electrons by linear response in PBEsol, with spin–orbit coupling, and then the Boltzmann equation, whose result our own script scales to the converged plasma energy", "program": "dft", "known_error": "In our tests on 16 heavy metals it gave 0.6 to 1.3 times the measured resistivities, and typically 0.85 times."}, "notes": ["The mesh of phonons stands for a supercell 11 Å wide. The electrons' smearing of 0.4 eV, with which the phonons were calculated, can hide a weak charge-density wave. For the sums over the Fermi surface, the phonons and their coupling were interpolated onto a much denser mesh.", "The wire is a square one along an edge of the cubic cell, whose walls scatter every electron diffusely. Wires in other directions may differ: in our two tests on cubic metals, they gave up to 7% more in NiAl, and about twice as much in ReO₃.", "In our tests on 19 superconductors, which were without spin–orbit coupling, λ in PBEsol missed the value inferred from experiment by a factor of 1.4 on average.", "It's in PBEsol since we don't run r²SCAN's linear response with spin–orbit coupling."], "caution": "Some of these results are doubtful; see the notes after them.", "structure": {"cell": {"a": 6.57}, "sites": [["Ba", "4a", 0.1117, 0.1117, 0.1117], ["Pt", "4a", 0.4002, 0.4002, 0.4002], ["P", "4a", 0.8344, 0.8344, 0.8344]], "relaxed_in": "r²SCAN", "starting_structure": "a calculated one from the Materials Project"}, "values": {"resistivity_300K_microohm_cm": 160, "resistivity_rise_300K_percent_per_K": 0.37, "resistivity_77K_microohm_cm": 25, "resistivity_of_8nm_wire_along_best_of_three_axes_300K_microohm_cm": 220, "current_weighted_mean_free_path_300K_nm": 3.8, "drude_lifetime_300K_fs": 13, "electronic_thermal_conductivity_by_wiedemann_franz_300K_W_per_m_K": 4.6, "plasma_energy_eV": 1.6, "root_mean_square_fermi_speed_1e6_m_per_s": 0.24, "states_of_both_spins_at_fermi_level_per_eV_per_atom": 0.36, "electron_phonon_coupling_lambda": 0.36, "transport_electron_phonon_coupling": 0.36, "phonon_energy_below_which_half_of_the_transport_coupling_lies_meV": 13, "phonon_energy_below_which_half_of_the_resistivity_at_77K_lies_meV": 11}, "ground_state": {"method": "r²SCAN", "program": "dft", "energy_above_hull_meV_per_atom": 0, "magnetic_order": "none"}, "notes_on_the_results": {"notes": ["The values aren't for the structure given, but for the one to which it relaxes again in PBEsol without spin–orbit coupling, where its volume is 3.0% smaller.", "In μΩ cm, the resistivity is 1207 times the transport coupling, λ_tr, over the square of the plasma energy in eV, times 0.95 for how fully 300 K excites the phonons, and times 0.93 for the rest: the current favours the states that scatter least, and the bands change within kT of the Fermi level. The rise with temperature and the value at 77 K are by Ziman's formula, which at 77 K lay 10 to 80% above the full Boltzmann equation in our tests.", "The mean free path isn't scaled to the converged plasma energy, and its convergence with the mesh for the Fermi surface wasn't checked. With an eighth of the points on the mesh for the Fermi surface, the resistivity comes out within 1%, and the wire's differs by under 1%. The full mesh's density of states is within 3% of the converged one. The phonons' own mesh wasn't refined. At q = (0.5, 0, 0) and q = (0.5, 0.5, 0.5) in the reciprocal axes of the cell that is given, where a distortion would double the primitive cell, the phonons are merely interpolated, so an instability there could be missed.", "The remaining notes are on the crystal's structure and ground state.", "Learned potentials relaxed some other structures of this formula and put them higher, and DFT didn't calculate them, so one may still be lower."]}, "run_times": {"this_property": ["PBEsol single point, 2 runs (12 atoms): 9 s (32 k-points) and 23 s (432 k-points) on 4 vCPUs (AMD EPYC).", "PBEsol relaxation (12 atoms, 128 k-points, 4 steps): 20 s on 4 vCPUs (AMD EPYC).", "PBEsol+SOC DFPT electron–phonon coupling with its ground state, Boltzmann resistivity and Eliashberg equations (12 atoms, 108 k-points, 4-point q-mesh, 2,048-point fine k- and q-mesh): 47 min on 60 vCPUs (AMD EPYC).", "Together these used 47 vCPU-hours."]}}